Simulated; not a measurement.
{"formula": "Rb2CuI2Cl2", "space_group": "Cmce", "property": "magnetic ground state among collinear orders", "method": {"name": "r²SCAN+rVV10", "program": "dft", "known_error": "On insulators without a U in our tests, it told rightly whether a magnet has a net moment or is an antiferromagnet in 124 of 135, missed measured ordered moments by 0.4 μB on average, and gave an order to 9 of 22 that really have none. Its competing phases and elements may have used any of our builds. Put on one zero, their energies agreed within 0.13 meV per atom in nine of ten, but about one magnetic run in fifty ended in another state."}, "notes": ["The moments are spins alone, and a site's is that within a sphere whose radius is about 0.4 of its atom's shortest bond.", "The values with spin–orbit coupling rest on a further run, with no atom moved and the spins started along c. All the others leave it out.", "Without a U, the gap in r²SCAN+rVV10 of a compound with moments on an open d shell can be several times too narrow."], "caution": "Some of these results are doubtful; see the notes after them.", "values": {"magnetic_order": "antiferromagnetic", "kind_of_order_is_decided_in_this_method": true, "net_moment_μB_per_formula_unit": 0.0, "site_moments_μB": {"Cu": [0.48, -0.48], "I": [0.1, -0.1], "Cl": [0.07, -0.07]}, "with_spin_orbit": {"sizes_of_spin_moments_μB": {"Cu": 0.47}}, "without_it_on_the_same_k_points": {"sizes_of_spin_moments_μB": {"Cu": 0.48}}, "list_of_orders": [{"order": "the ground state's order (spins opposed in none of the Cu–Cu pairs at 5.17 Å, none at 7.32 Å and all at 9.32 Å)", "energy_meV_per_magnetic_atom": -2.2}, {"order": "parallel spins", "energy_meV_per_magnetic_atom": 0}, {"order": "spins opposed in half of the Cu–Cu pairs at 5.17 Å, half at 7.32 Å and all at 9.32 Å", "energy_meV_per_magnetic_atom": 4.3}, {"order": "spins opposed in half of the Cu–Cu pairs at 5.17 Å, half at 7.32 Å and half at 9.32 Å", "energy_meV_per_magnetic_atom": 4.5}, {"order": "spins opposed in all of the Cu–Cu pairs at 5.17 Å, none at 7.32 Å and all at 9.32 Å", "energy_meV_per_magnetic_atom": 12.9}]}, "structure": {"cell": {"a": 17.153, "b": 7.316, "c": 7.316}, "sites": [["Rb", "8d", 0.3753, 0, 0], ["Cu", "4a", 0, 0, 0], ["I", "8d", 0.1601, 0, 0], ["Cl", "8f", 0, 0.2172, 0.2172]], "relaxed_in": "r²SCAN+rVV10", "starting_structure": "a calculated one, made by putting other elements into a structure from the Materials Project or the Crystallography Open Database and relaxing it with the learned potential PET-OMat"}, "ground_state": {"method": "r²SCAN+rVV10", "program": "dft", "energy_above_hull_meV_per_atom": 0}, "notes_on_the_results": {"notes": ["By their coarse meshes of k-points, the list's energies can be several meV off.", "Spins are parallel out to 7.32 Å, and opposed in all of the Cu–Cu pairs at 9.32 Å and in none at 10.35 Å. The spins form alternating (100) layers, 8.6 Å apart. The pairs that Cl bridges at over 140° are Cu–Cl–Cu at 5.17 Å (180°), all parallel.", "This is the lowest state found from nine collinear starts. The list's distances and energies, per Cu, are from rougher runs with fewer k-points, on the structure relaxed from parallel spins. With the full k-points, and relaxed only where that promised a gain, this state lies 2.2 meV per Cu below parallel spins. Relaxing this order promised next to no gain, so its structure is the one to which the parallel start relaxed. The list leaves out further states, from +4.7 up."]}}